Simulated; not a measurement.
{"material": "amorphous P₀.₈La₀.₂O₂.₃ on 4H-SiC", "family": "amorphous insulators on GaN and silicon carbide", "design": {"channel": "4H-SiC", "host": "P", "guest": "La", "share": 0.2, "nitrogen": 0}, "what": "one periodic stack of amorphous P₀.₈La₀.₂O₂.₃ and 4H-SiC(0001), with two interfaces", "formula": "La6C120H24O81P24Si120", "method": "Quenched from the melt with the learned potential PET-MAD, and partly relaxed in r²SCAN with the channel's inner planes held. The barriers use this stack's line-up, HSE06 edges for the channel, and dielectric-dependent PBE0 edges for the vibrating glass. The channel is two mirrored halves, whose backs are capped with hydrogen and face each other across a gap.", "check_against_measurements": {"summary": "Barriers for holes were compared with 18 photoemission values from three groups, mostly of simple oxides on GaN. A change of insulator within one group's values was 0.63 eV off, against 1.03 eV for predicting no change, but among the metal oxides alone it was hardly better than predicting no change. Barriers for electrons failed the same check (1.6 eV off, no better than no change), and oxynitrides, the interface's own dipole and the other properties are unchecked.", "properties": {"barrier for holes": {"bar": "missed, with an error in a change of 0.63 eV, where 0.5 was allowed and predicting no change gives 1.03", "least_change_taken_as_resolved": "0.65 eV"}}, "failed": {"barrier for electrons": "an error in a change of 1.63 eV, against a bar of 0.50 and 1.60 for predicting no change"}}, "known_limit": "Against 12 measured cases on GaN and SiC, ten of this method's conduction edges were within about 0.8 eV, as often high as low. MgO's was about 3 eV too low, and that of an oxide of Al and Ti 1.5 eV too high. So a change in the barrier for electrons between insulators was no better than predicting none.", "caveats": ["By our own rule, a cell is partly crystallised if its cations' strongest Bragg peak is over half a perfect crystal's. Glassy ones have 0.15 to 0.4 of it, and some lie between.", "The hybrid's gaps of these glasses can miss those of real films by about 2 eV either way. Silica's is 9.9 eV against a measured 8.9 (Afanas'ev and Stesmans, 2000), and MgO's barriers on GaN are 2.3 eV for holes and 0.1 for electrons, against a measured 1.2 and 2.8 (Supardan and colleagues, 2019)."], "quench_ps": 14.1, "partly_crystallised": false, "strongest_bragg_peak_of_the_cations": 0.328, "barriers_ev": {"electrons": 3.122, "holes": 2.769}, "r2scan_gap_at_one_k_point_ev": 2.41, "largest_force_left_ev_angstrom": 0.096, "structure_from_learned_potential": {"lattice_angstrom": [[9.228, 5.328, 0.0], [-9.228, 5.328, 0.0], [0.0, 0.0, 47.318]], "sites_fractional": [["Si", 0.9998, 0.4984, 0.5793], ["Si", 0.1578, 0.8329, 0.5812], ["Si", 0.0016, 0.0036, 0.5776], ["Si", 0.1688, 0.3318, 0.5764], ["Si", 0.3312, 0.6737, 0.5799], ["Si", 0.3317, 0.166, 0.5766], ["Si", 0.5, 0.5033, 0.5766], ["Si", 0.6658, 0.8298, 0.578], ["Si", 0.4992, 0.9954, 0.5809], ["Si", 0.6567, 0.3327, 0.5826], ["Si", 0.8298, 0.667, 0.5779], ["Si", 0.8349, 0.1744, 0.5802], ["C", 0.1628, 0.6679, 0.5665], ["C", 0.3323, 0.9975, 0.567], ["C", 0.166, 0.1655, 0.5634], ["C", 0.332, 0.5043, 0.5664], ["C", 0.5008, 0.8329, 0.5658], ["C", 0.4965, 0.3344, 0.5653], ["C", 0.6658, 0.6666, 0.5636], ["C", 0.832, 0.0031, 0.5676], ["C", 0.664, 0.1677, 0.568], ["C", 0.8302, 0.4979, 0.5676], ["C", 0.995, 0.8346, 0.5655], ["C", 0.0016, 0.3337, 0.5653], ["Si", 0.1658, 0.667, 0.5264], ["Si", 0.3333, 0.999, 0.5265], ["Si", 0.1665, 0.1661, 0.5245], ["Si", 0.3331, 0.5014, 0.5258], ["Si", 0.5, 0.8333, 0.5259], ["Si", 0.5, 0.3335, 0.5256], ["Si", 0.6667, 0.6667, 0.5248], ["Si", 0.8329, 0.0008, 0.5262], ["Si", 0.6659, 0.1669, 0.527], ["Si", 0.8325, 0.4992, 0.5267], ["Si", 0.9993, 0.8335, 0.5258], ["Si", 1.0, 0.3334, 0.5256], ["C", 0.1667, 0.5, 0.5127], ["C", 0.3333, 0.8333, 0.5127], ["C", 0.1667, 1.0, 0.5127], ["C", 0.3333, 0.3333, 0.5127], ["C", 0.5, 0.6667, 0.5127], ["C", 0.5, 0.1667, 0.5127], ["C", 0.6667, 0.5, 0.5127], ["C", 0.8333, 0.8333, 0.5127], ["C", 0.6667, 1.0, 0.5127], ["C", 0.8333, 0.3333, 0.5127], ["C", 0.0, 0.6667, 0.5127], ["C", 0.0, 0.1667, 0.5127], ["Si", 0.1667, 0.5, 0.4727], ["Si", 0.3333, 0.8333, 0.4727], ["Si", 0.1667, 1.0, 0.4727], ["Si", 0.3333, 0.3333, 0.4727], ["Si", 0.5, 0.6667, 0.4727], ["Si", 0.5, 0.1667, 0.4727], ["Si", 0.6667, 0.5, 0.4727], ["Si", 0.8333, 0.8333, 0.4727], ["Si", 0.6667, 1.0, 0.4727], ["Si", 0.8333, 0.3333, 0.4727], ["Si", 0.0, 0.6667, 0.4727], ["Si", 0.0, 0.1667, 0.4727], ["C", 0.1667, 0.6667, 0.4594], ["C", 0.3333, 0.0, 0.4594], ["C", 0.1667, 0.1667, 0.4594], ["C", 0.3333, 0.5, 0.4594], ["C", 0.5, 0.8333, 0.4594], ["C", 0.5, 0.3333, 0.4594], ["C", 0.6667, 0.6667, 0.4594], ["C", 0.8333, 0.0, 0.4594], ["C", 0.6667, 0.1667, 0.4594], ["C", 0.8333, 0.5, 0.4594], ["C", 0.0, 0.8333, 0.4594], ["C", 0.0, 0.3333, 0.4594], ["Si", 0.1667, 0.6667, 0.4195], ["Si", 0.3333, 0.0, 0.4195], ["Si", 0.1667, 0.1667, 0.4195], ["Si", 0.3333, 0.5, 0.4195], ["Si", 0.5, 0.8333, 0.4195], ["Si", 0.5, 0.3333, 0.4195], ["Si", 0.6667, 0.6667, 0.4195], ["Si", 0.8333, 0.0, 0.4195], ["Si", 0.6667, 0.1667, 0.4195], ["Si", 0.8333, 0.5, 0.4195], ["Si", 0.0, 0.8333, 0.4195], ["Si", 0.0, 0.3333, 0.4195], ["C", 1.0, 0.5, 0.4063], ["C", 0.1667, 0.8333, 0.4063], ["C", 0.0, 0.0, 0.4063], ["C", 0.1667, 0.3333, 0.4063], ["C", 0.3333, 0.6667, 0.4063], ["C", 0.3333, 0.1667, 0.4063], ["C", 0.5, 0.5, 0.4063], ["C", 0.6667, 0.8333, 0.4063], ["C", 0.5, 1.0, 0.4063], ["C", 0.6667, 0.3333, 0.4063], ["C", 0.8333, 0.6667, 0.4063], ["C", 0.8333, 0.1667, 0.4063], ["Si", 1.0, 0.5, 0.3663], ["Si", 0.1667, 0.8333, 0.3663], ["Si", 0.0, 0.0, 0.3663], ["Si", 0.1667, 0.3333, 0.3663], ["Si", 0.3333, 0.6667, 0.3663], ["Si", 0.3333, 0.1667, 0.3663], ["Si", 0.5, 0.5, 0.3663], ["Si", 0.6667, 0.8333, 0.3663], ["Si", 0.5, 1.0, 0.3663], ["Si", 0.6667, 0.3333, 0.3663], ["Si", 0.8333, 0.6667, 0.3663], ["Si", 0.8333, 0.1667, 0.3663], ["C", 0.1667, 0.6667, 0.353], ["C", 0.3333, 0.0, 0.353], ["C", 0.1667, 0.1667, 0.353], ["C", 0.3333, 0.5, 0.353], ["C", 0.5, 0.8333, 0.353], ["C", 0.5, 0.3333, 0.353], ["C", 0.6667, 0.6667, 0.353], ["C", 0.8333, 0.0, 0.353], ["C", 0.6667, 0.1667, 0.353], ["C", 0.8333, 0.5, 0.353], ["C", 0.0, 0.8333, 0.353], ["C", 0.0, 0.3333, 0.353], ["H", 0.1667, 0.6667, 0.3304], ["H", 0.3333, 0.0, 0.3304], ["H", 0.1667, 0.1667, 0.3304], ["H", 0.3333, 0.5, 0.3304], ["H", 0.5, 0.8333, 0.3304], ["H", 0.5, 0.3333, 0.3304], ["H", 0.6667, 0.6667, 0.3304], ["H", 0.8333, 0.0, 0.3304], ["H", 0.6667, 0.1667, 0.3304], ["H", 0.8333, 0.5, 0.3304], ["H", 0.0, 0.8333, 0.3304], ["H", 0.0, 0.3333, 0.3304], ["Si", 0.9997, 0.5024, 0.9997], ["Si", 0.1692, 0.8357, 0.9978], ["Si", 0.9988, 0.998, 0.0007], ["Si", 0.1732, 0.3403, 0.0002], ["Si", 0.335, 0.667, 0.0025], ["Si", 0.3353, 0.1691, 0.0007], ["Si", 0.501, 0.5059, 0.0026], ["Si", 0.6738, 0.8392, 0.9999], ["Si", 0.4999, 0.9958, 0.9996], ["Si", 0.6569, 0.3258, 0.999], ["Si", 0.8288, 0.6615, 0.9974], ["Si", 0.832, 0.1717, 0.0011], ["C", 0.167, 0.668, 0.0129], ["C", 0.3348, 0.0018, 0.0129], ["C", 0.1663, 0.1681, 0.012], ["C", 0.3334, 0.501, 0.0155], ["C", 0.5038, 0.8322, 0.0136], ["C", 0.4998, 0.3369, 0.0138], ["C", 0.6692, 0.6712, 0.0133], ["C", 0.8356, 0.0051, 0.0134], ["C", 0.6643, 0.1658, 0.0136], ["C", 0.8288, 0.4949, 0.0118], ["C", 0.9988, 0.8308, 0.012], ["C", 0.0033, 0.3362, 0.0124], ["Si", 0.1663, 0.6671, 0.0531], ["Si", 0.3334, 0.0001, 0.0528], ["Si", 0.1665, 0.1667, 0.0531], ["Si", 0.3331, 0.5, 0.0545], ["Si", 0.5011, 0.8331, 0.0535], ["Si", 0.5005, 0.3338, 0.0536], ["Si", 0.6676, 0.668, 0.0532], ["Si", 0.8333, 0.0006, 0.0535], ["Si", 0.666, 0.1667, 0.0533], ["Si", 0.8322, 0.499, 0.0525], ["Si", 0.9998, 0.8324, 0.0524], ["Si", 0.0008, 0.3342, 0.0531], ["C", 0.1667, 0.5, 0.0664], ["C", 0.3333, 0.8333, 0.0664], ["C", 0.1667, 1.0, 0.0664], ["C", 0.3333, 0.3333, 0.0664], ["C", 0.5, 0.6667, 0.0664], ["C", 0.5, 0.1667, 0.0664], ["C", 0.6667, 0.5, 0.0664], ["C", 0.8333, 0.8333, 0.0664], ["C", 0.6667, 1.0, 0.0664], ["C", 0.8333, 0.3333, 0.0664], ["C", 0.0, 0.6667, 0.0664], ["C", 0.0, 0.1667, 0.0664], ["Si", 0.1667, 0.5, 0.1064], ["Si", 0.3333, 0.8333, 0.1064], ["Si", 0.1667, 1.0, 0.1064], ["Si", 0.3333, 0.3333, 0.1064], ["Si", 0.5, 0.6667, 0.1064], ["Si", 0.5, 0.1667, 0.1064], ["Si", 0.6667, 0.5, 0.1064], ["Si", 0.8333, 0.8333, 0.1064], ["Si", 0.6667, 1.0, 0.1064], ["Si", 0.8333, 0.3333, 0.1064], ["Si", 0.0, 0.6667, 0.1064], ["Si", 0.0, 0.1667, 0.1064], ["C", 0.1667, 0.6667, 0.1198], ["C", 0.3333, 0.0, 0.1198], ["C", 0.1667, 0.1667, 0.1198], ["C", 0.3333, 0.5, 0.1198], ["C", 0.5, 0.8333, 0.1198], ["C", 0.5, 0.3333, 0.1198], ["C", 0.6667, 0.6667, 0.1198], ["C", 0.8333, 0.0, 0.1198], ["C", 0.6667, 0.1667, 0.1198], ["C", 0.8333, 0.5, 0.1198], ["C", 0.0, 0.8333, 0.1198], ["C", 0.0, 0.3333, 0.1198], ["Si", 0.1667, 0.6667, 0.1596], ["Si", 0.3333, 0.0, 0.1596], ["Si", 0.1667, 0.1667, 0.1596], ["Si", 0.3333, 0.5, 0.1596], ["Si", 0.5, 0.8333, 0.1596], ["Si", 0.5, 0.3333, 0.1596], ["Si", 0.6667, 0.6667, 0.1596], ["Si", 0.8333, 0.0, 0.1596], ["Si", 0.6667, 0.1667, 0.1596], ["Si", 0.8333, 0.5, 0.1596], ["Si", 0.0, 0.8333, 0.1596], ["Si", 0.0, 0.3333, 0.1596], ["C", 1.0, 0.5, 0.1728], ["C", 0.1667, 0.8333, 0.1728], ["C", 0.0, 0.0, 0.1728], ["C", 0.1667, 0.3333, 0.1728], ["C", 0.3333, 0.6667, 0.1728], ["C", 0.3333, 0.1667, 0.1728], ["C", 0.5, 0.5, 0.1728], ["C", 0.6667, 0.8333, 0.1728], ["C", 0.5, 1.0, 0.1728], ["C", 0.6667, 0.3333, 0.1728], ["C", 0.8333, 0.6667, 0.1728], ["C", 0.8333, 0.1667, 0.1728], ["Si", 1.0, 0.5, 0.2128], ["Si", 0.1667, 0.8333, 0.2128], ["Si", 0.0, 0.0, 0.2128], ["Si", 0.1667, 0.3333, 0.2128], ["Si", 0.3333, 0.6667, 0.2128], ["Si", 0.3333, 0.1667, 0.2128], ["Si", 0.5, 0.5, 0.2128], ["Si", 0.6667, 0.8333, 0.2128], ["Si", 0.5, 1.0, 0.2128], ["Si", 0.6667, 0.3333, 0.2128], ["Si", 0.8333, 0.6667, 0.2128], ["Si", 0.8333, 0.1667, 0.2128], ["C", 0.1667, 0.6667, 0.2262], ["C", 0.3333, 0.0, 0.2262], ["C", 0.1667, 0.1667, 0.2262], ["C", 0.3333, 0.5, 0.2262], ["C", 0.5, 0.8333, 0.2262], ["C", 0.5, 0.3333, 0.2262], ["C", 0.6667, 0.6667, 0.2262], ["C", 0.8333, 0.0, 0.2262], ["C", 0.6667, 0.1667, 0.2262], ["C", 0.8333, 0.5, 0.2262], ["C", 0.0, 0.8333, 0.2262], ["C", 0.0, 0.3333, 0.2262], ["H", 0.1667, 0.6667, 0.2488], ["H", 0.3333, 0.0, 0.2488], ["H", 0.1667, 0.1667, 0.2488], ["H", 0.3333, 0.5, 0.2488], ["H", 0.5, 0.8333, 0.2488], ["H", 0.5, 0.3333, 0.2488], ["H", 0.6667, 0.6667, 0.2488], ["H", 0.8333, 0.0, 0.2488], ["H", 0.6667, 0.1667, 0.2488], ["H", 0.8333, 0.5, 0.2488], ["H", 0.0, 0.8333, 0.2488], ["H", 0.0, 0.3333, 0.2488], ["O", 0.2536, 0.1715, 0.7275], ["P", 0.3496, 0.5163, 0.9528], ["O", 0.3757, 0.5423, 0.9225], ["O", 0.6471, 0.6239, 0.656], ["O", 0.5242, 0.9884, 0.8297], ["P", 0.1152, 0.7603, 0.8376], ["O", 0.6298, 0.0954, 0.7242], ["O", 0.984, 0.9937, 0.9654], ["P", 0.8514, 0.9313, 0.9452], ["O", 0.5773, 0.4052, 0.781], ["O", 0.8332, 0.895, 0.8338], ["O", 0.0581, 0.3435, 0.6526], ["P", 0.4161, 0.8303, 0.6369], ["O", 0.3333, 0.6979, 0.6139], ["La", 0.3471, 0.8498, 0.9312], ["O", 0.7989, 0.6655, 0.8149], ["O", 0.7006, 0.4152, 0.6862], ["La", 0.7107, 0.5793, 0.9163], ["P", 0.591, 0.2808, 0.8558], ["O", 0.947, 0.5593, 0.7677], ["O", 0.5113, 0.7996, 0.6539], ["O", 0.1915, 0.1659, 0.6556], ["O", 0.916, 0.2739, 0.7522], ["P", 0.1724, 0.1716, 0.6249], ["O", 0.1476, 0.3247, 0.7314], ["O", 0.6846, 0.8978, 0.7095], ["P", 0.8349, 0.7567, 0.8414], ["O", 0.1805, 0.8342, 0.9643], ["O", 0.3091, 0.8573, 0.6523], ["O", 0.3658, 0.3975, 0.6972], ["O", 0.9965, 0.4986, 0.9652], ["P", 0.6617, 0.6623, 0.6259], ["O", 0.0097, 0.8256, 0.7675], ["P", 0.8318, 0.1893, 0.9337], ["O", 0.9749, 0.3351, 0.9263], ["O", 0.6695, 0.55, 0.738], ["P", 0.6591, 0.1282, 0.8166], ["O", 0.9114, 0.9147, 0.687], ["O", 0.27, 0.9167, 0.8388], ["O", 0.7099, 0.8656, 0.964], ["P", 0.4726, 0.2321, 0.9442], ["O", 0.4245, 0.8311, 0.7255], ["La", 0.1001, 0.8624, 0.6625], ["O", 0.8467, 0.8355, 0.9224], ["P", 0.9825, 0.1933, 0.7394], ["O", 0.4979, 0.3599, 0.9271], ["O", 0.7044, 0.2425, 0.8419], ["O", 0.9375, 0.4535, 0.7011], ["P", 0.2807, 0.8347, 0.7297], ["O", 0.503, 0.9728, 0.9666], ["O", 0.3307, 0.9967, 0.7382], ["O", 0.4599, 0.1271, 0.8642], ["O", 0.0148, 0.82, 0.8454], ["O", 0.1126, 0.7315, 0.805], ["O", 0.4829, 0.5188, 0.9679], ["La", 0.5015, 0.3447, 0.6578], ["O", 0.1839, 0.3106, 0.6112], ["O", 0.4985, 0.9689, 0.615], ["P", 0.4136, 0.9667, 0.8546], ["O", 0.8006, 0.6672, 0.6127], ["O", 0.7047, 0.1594, 0.9173], ["O", 0.8245, 0.1875, 0.9666], ["O", 0.1266, 0.8328, 0.6137], ["O", 0.3097, 0.1696, 0.6117], ["P", 0.2943, 0.3355, 0.7244], ["P", 0.491, 0.2654, 0.7983], ["O", 0.3776, 0.1118, 0.6885], ["O", 0.0313, 0.0378, 0.6129], ["O", 0.12, 0.6514, 0.855], ["O", 0.1478, 0.6047, 0.9217], ["O", 0.8769, 0.0705, 0.9284], ["O", 0.6705, 0.8018, 0.6129], ["O", 0.3444, 0.1896, 0.9662], ["P", 0.8293, 0.9951, 0.6887], ["O", 0.8027, 0.644, 0.9644], ["La", 0.8065, 0.8691, 0.7841], ["O", 0.7707, 0.1027, 0.8058], ["La", 0.7686, 0.3668, 0.7374], ["O", 0.9833, 0.0784, 0.7572], ["O", 0.5937, 0.1922, 0.7942], ["P", 0.051, 0.7142, 0.7735], ["O", 0.6133, 0.2879, 0.9647], ["O", 0.5291, 0.3262, 0.83], ["O", 0.002, 0.4761, 0.6137], ["O", 0.9221, 0.1381, 0.7091], ["P", 0.9462, 0.3409, 0.6348], ["P", 0.6028, 0.9473, 0.7307], ["O", 0.5211, 0.5286, 0.6116], ["O", 0.3419, 0.6489, 0.9672], ["P", 0.8583, 0.4707, 0.6764], ["O", 0.1804, 0.7862, 0.7057], ["O", 0.5707, 0.6396, 0.7776], ["O", 0.6489, 0.3867, 0.8779], ["O", 0.8577, 0.2057, 0.6145], ["O", 0.4273, 0.1004, 0.9265], ["O", 0.7677, 0.686, 0.8689], ["O", 0.3392, 0.1672, 0.7929], ["O", 0.3918, 0.4245, 0.7505], ["O", 0.7903, 0.0474, 0.6637], ["O", 0.4158, 0.8789, 0.878], ["P", 0.0018, 0.4979, 0.932], ["P", 0.3808, 0.137, 0.7197], ["O", 0.512, 0.2583, 0.7325], ["O", 0.8764, 0.5022, 0.9194], ["O", 0.2061, 0.7533, 0.7578], ["O", 0.6316, 0.9163, 0.76], ["O", 0.2099, 0.3775, 0.965], ["P", 0.5592, 0.5201, 0.7599], ["O", 0.9315, 0.6171, 0.6627], ["O", 0.8266, 0.3509, 0.6523], ["O", 0.6231, 0.3299, 0.6155]]}, "structure_after_r2scan": {"lattice_angstrom": [[9.228, 5.328, 0.0], [-9.228, 5.328, 0.0], [0.0, 0.0, 47.318]], "sites_fractional": [["Si", 0.0001, 0.4974, 0.5794], ["Si", 0.1586, 0.8319, 0.5815], ["Si", 0.0023, 0.0028, 0.5779], ["Si", 0.1694, 0.3309, 0.5769], ["Si", 0.3323, 0.673, 0.5801], ["Si", 0.3328, 0.1656, 0.5768], ["Si", 0.5005, 0.5024, 0.5768], ["Si", 0.6668, 0.8292, 0.5781], ["Si", 0.5005, 0.9952, 0.5807], ["Si", 0.6578, 0.3317, 0.5823], ["Si", 0.8306, 0.666, 0.5779], ["Si", 0.835, 0.1728, 0.5801], ["C", 0.1638, 0.6669, 0.5668], ["C", 0.3332, 0.9973, 0.5672], ["C", 0.1668, 0.1651, 0.5635], ["C", 0.3325, 0.5036, 0.5667], ["C", 0.5016, 0.8323, 0.5657], ["C", 0.4972, 0.334, 0.5653], ["C", 0.6663, 0.6659, 0.5636], ["C", 0.8328, 0.0023, 0.5676], ["C", 0.665, 0.1669, 0.5679], ["C", 0.8314, 0.4976, 0.5675], ["C", 0.9959, 0.8339, 0.5657], ["C", 0.0022, 0.3329, 0.5655], ["Si", 0.1659, 0.6668, 0.5266], ["Si", 0.3334, 0.9989, 0.5266], ["Si", 0.1665, 0.166, 0.5247], ["Si", 0.333, 0.5011, 0.526], ["Si", 0.5002, 0.8331, 0.526], ["Si", 0.5, 0.3334, 0.5257], ["Si", 0.6666, 0.6665, 0.5249], ["Si", 0.8329, 0.0005, 0.5264], ["Si", 0.666, 0.1667, 0.527], ["Si", 0.8327, 0.4992, 0.5267], ["Si", 0.9994, 0.8333, 0.5259], ["Si", 0.0003, 0.3332, 0.5258], ["C", 0.1667, 0.5, 0.5127], ["C", 0.3333, 0.8333, 0.5127], ["C", 0.1667, 1.0, 0.5127], ["C", 0.3333, 0.3333, 0.5127], ["C", 0.5, 0.6667, 0.5127], ["C", 0.5, 0.1667, 0.5127], ["C", 0.6667, 0.5, 0.5127], ["C", 0.8333, 0.8333, 0.5127], ["C", 0.6667, 1.0, 0.5127], ["C", 0.8333, 0.3333, 0.5127], ["C", 0.0, 0.6667, 0.5127], ["C", 0.0, 0.1667, 0.5127], ["Si", 0.1667, 0.5, 0.4727], ["Si", 0.3333, 0.8333, 0.4727], ["Si", 0.1667, 1.0, 0.4727], ["Si", 0.3333, 0.3333, 0.4727], ["Si", 0.5, 0.6667, 0.4727], ["Si", 0.5, 0.1667, 0.4727], ["Si", 0.6667, 0.5, 0.4727], ["Si", 0.8333, 0.8333, 0.4727], ["Si", 0.6667, 1.0, 0.4727], ["Si", 0.8333, 0.3333, 0.4727], ["Si", 0.0, 0.6667, 0.4727], ["Si", 0.0, 0.1667, 0.4727], ["C", 0.1667, 0.6667, 0.4594], ["C", 0.3333, 0.0, 0.4594], ["C", 0.1667, 0.1667, 0.4594], ["C", 0.3333, 0.5, 0.4594], ["C", 0.5, 0.8333, 0.4594], ["C", 0.5, 0.3333, 0.4594], ["C", 0.6667, 0.6667, 0.4594], ["C", 0.8333, 0.0, 0.4594], ["C", 0.6667, 0.1667, 0.4594], ["C", 0.8333, 0.5, 0.4594], ["C", 0.0, 0.8333, 0.4594], ["C", 0.0, 0.3333, 0.4594], ["Si", 0.1667, 0.6667, 0.4195], ["Si", 0.3333, 0.0, 0.4195], ["Si", 0.1667, 0.1667, 0.4195], ["Si", 0.3333, 0.5, 0.4195], ["Si", 0.5, 0.8333, 0.4195], ["Si", 0.5, 0.3333, 0.4195], ["Si", 0.6667, 0.6667, 0.4195], ["Si", 0.8333, 0.0, 0.4195], ["Si", 0.6667, 0.1667, 0.4195], ["Si", 0.8333, 0.5, 0.4195], ["Si", 0.0, 0.8333, 0.4195], ["Si", 0.0, 0.3333, 0.4195], ["C", 1.0, 0.5, 0.4063], ["C", 0.1667, 0.8333, 0.4063], ["C", 0.0, 0.0, 0.4063], ["C", 0.1667, 0.3333, 0.4063], ["C", 0.3333, 0.6667, 0.4063], ["C", 0.3333, 0.1667, 0.4063], ["C", 0.5, 0.5, 0.4063], ["C", 0.6667, 0.8333, 0.4063], ["C", 0.5, 1.0, 0.4063], ["C", 0.6667, 0.3333, 0.4063], ["C", 0.8333, 0.6667, 0.4063], ["C", 0.8333, 0.1667, 0.4063], ["Si", 1.0, 0.5, 0.3663], ["Si", 0.1667, 0.8333, 0.3663], ["Si", 0.0, 0.0, 0.3663], ["Si", 0.1667, 0.3333, 0.3663], ["Si", 0.3333, 0.6667, 0.3663], ["Si", 0.3333, 0.1667, 0.3663], ["Si", 0.5, 0.5, 0.3663], ["Si", 0.6667, 0.8333, 0.3663], ["Si", 0.5, 1.0, 0.3663], ["Si", 0.6667, 0.3333, 0.3663], ["Si", 0.8333, 0.6667, 0.3663], ["Si", 0.8333, 0.1667, 0.3663], ["C", 0.1667, 0.6667, 0.353], ["C", 0.3333, 0.0, 0.353], ["C", 0.1667, 0.1667, 0.353], ["C", 0.3333, 0.5, 0.353], ["C", 0.5, 0.8333, 0.353], ["C", 0.5, 0.3333, 0.353], ["C", 0.6667, 0.6667, 0.353], ["C", 0.8333, 0.0, 0.353], ["C", 0.6667, 0.1667, 0.353], ["C", 0.8333, 0.5, 0.353], ["C", 0.0, 0.8333, 0.353], ["C", 0.0, 0.3333, 0.353], ["H", 0.1667, 0.6667, 0.3304], ["H", 0.3333, 0.0, 0.3304], ["H", 0.1667, 0.1667, 0.3304], ["H", 0.3333, 0.5, 0.3304], ["H", 0.5, 0.8333, 0.3304], ["H", 0.5, 0.3333, 0.3304], ["H", 0.6667, 0.6667, 0.3304], ["H", 0.8333, 0.0, 0.3304], ["H", 0.6667, 0.1667, 0.3304], ["H", 0.8333, 0.5, 0.3304], ["H", 0.0, 0.8333, 0.3304], ["H", 0.0, 0.3333, 0.3304], ["Si", 0.9998, 0.5007, 0.9998], ["Si", 0.1688, 0.8345, 0.9979], ["Si", 0.9984, 0.997, 0.0006], ["Si", 0.1732, 0.3394, 0.0003], ["Si", 0.3351, 0.6662, 0.0025], ["Si", 0.3352, 0.168, 0.0006], ["Si", 0.501, 0.5047, 0.0027], ["Si", 0.6731, 0.8377, 0.0001], ["Si", 0.5, 0.9949, 0.9996], ["Si", 0.6571, 0.325, 0.9991], ["Si", 0.8285, 0.6602, 0.9974], ["Si", 0.832, 0.1703, 0.0011], ["C", 0.167, 0.6668, 0.0129], ["C", 0.3347, 0.0011, 0.0129], ["C", 0.1661, 0.167, 0.0119], ["C", 0.3336, 0.5003, 0.0156], ["C", 0.5035, 0.8313, 0.0137], ["C", 0.4997, 0.3359, 0.0138], ["C", 0.6692, 0.6701, 0.0133], ["C", 0.8355, 0.0041, 0.0134], ["C", 0.6647, 0.1651, 0.0136], ["C", 0.8295, 0.4942, 0.0118], ["C", 0.9987, 0.8303, 0.012], ["C", 0.0031, 0.3349, 0.0125], ["Si", 0.1664, 0.6669, 0.053], ["Si", 0.3334, 1.0, 0.0527], ["Si", 0.1664, 0.1665, 0.0529], ["Si", 0.333, 0.4999, 0.0544], ["Si", 0.5011, 0.8329, 0.0534], ["Si", 0.5005, 0.3337, 0.0535], ["Si", 0.6675, 0.6678, 0.0531], ["Si", 0.8332, 0.0004, 0.0534], ["Si", 0.6659, 0.1665, 0.0532], ["Si", 0.8321, 0.4986, 0.0524], ["Si", 0.9997, 0.8322, 0.0523], ["Si", 0.0008, 0.3338, 0.053], ["C", 0.1667, 0.5, 0.0664], ["C", 0.3333, 0.8333, 0.0664], ["C", 0.1667, 1.0, 0.0664], ["C", 0.3333, 0.3333, 0.0664], ["C", 0.5, 0.6667, 0.0664], ["C", 0.5, 0.1667, 0.0664], ["C", 0.6667, 0.5, 0.0664], ["C", 0.8333, 0.8333, 0.0664], ["C", 0.6667, 1.0, 0.0664], ["C", 0.8333, 0.3333, 0.0664], ["C", 0.0, 0.6667, 0.0664], ["C", 0.0, 0.1667, 0.0664], ["Si", 0.1667, 0.5, 0.1064], ["Si", 0.3333, 0.8333, 0.1064], ["Si", 0.1667, 1.0, 0.1064], ["Si", 0.3333, 0.3333, 0.1064], ["Si", 0.5, 0.6667, 0.1064], ["Si", 0.5, 0.1667, 0.1064], ["Si", 0.6667, 0.5, 0.1064], ["Si", 0.8333, 0.8333, 0.1064], ["Si", 0.6667, 1.0, 0.1064], ["Si", 0.8333, 0.3333, 0.1064], ["Si", 0.0, 0.6667, 0.1064], ["Si", 0.0, 0.1667, 0.1064], ["C", 0.1667, 0.6667, 0.1198], ["C", 0.3333, 0.0, 0.1198], ["C", 0.1667, 0.1667, 0.1198], ["C", 0.3333, 0.5, 0.1198], ["C", 0.5, 0.8333, 0.1198], ["C", 0.5, 0.3333, 0.1198], ["C", 0.6667, 0.6667, 0.1198], ["C", 0.8333, 0.0, 0.1198], ["C", 0.6667, 0.1667, 0.1198], ["C", 0.8333, 0.5, 0.1198], ["C", 0.0, 0.8333, 0.1198], ["C", 0.0, 0.3333, 0.1198], ["Si", 0.1667, 0.6667, 0.1596], ["Si", 0.3333, 0.0, 0.1596], ["Si", 0.1667, 0.1667, 0.1596], ["Si", 0.3333, 0.5, 0.1596], ["Si", 0.5, 0.8333, 0.1596], ["Si", 0.5, 0.3333, 0.1596], ["Si", 0.6667, 0.6667, 0.1596], ["Si", 0.8333, 0.0, 0.1596], ["Si", 0.6667, 0.1667, 0.1596], ["Si", 0.8333, 0.5, 0.1596], ["Si", 0.0, 0.8333, 0.1596], ["Si", 0.0, 0.3333, 0.1596], ["C", 1.0, 0.5, 0.1728], ["C", 0.1667, 0.8333, 0.1728], ["C", 0.0, 0.0, 0.1728], ["C", 0.1667, 0.3333, 0.1728], ["C", 0.3333, 0.6667, 0.1728], ["C", 0.3333, 0.1667, 0.1728], ["C", 0.5, 0.5, 0.1728], ["C", 0.6667, 0.8333, 0.1728], ["C", 0.5, 1.0, 0.1728], ["C", 0.6667, 0.3333, 0.1728], ["C", 0.8333, 0.6667, 0.1728], ["C", 0.8333, 0.1667, 0.1728], ["Si", 1.0, 0.5, 0.2128], ["Si", 0.1667, 0.8333, 0.2128], ["Si", 0.0, 0.0, 0.2128], ["Si", 0.1667, 0.3333, 0.2128], ["Si", 0.3333, 0.6667, 0.2128], ["Si", 0.3333, 0.1667, 0.2128], ["Si", 0.5, 0.5, 0.2128], ["Si", 0.6667, 0.8333, 0.2128], ["Si", 0.5, 1.0, 0.2128], ["Si", 0.6667, 0.3333, 0.2128], ["Si", 0.8333, 0.6667, 0.2128], ["Si", 0.8333, 0.1667, 0.2128], ["C", 0.1667, 0.6667, 0.2262], ["C", 0.3333, 0.0, 0.2262], ["C", 0.1667, 0.1667, 0.2262], ["C", 0.3333, 0.5, 0.2262], ["C", 0.5, 0.8333, 0.2262], ["C", 0.5, 0.3333, 0.2262], ["C", 0.6667, 0.6667, 0.2262], ["C", 0.8333, 0.0, 0.2262], ["C", 0.6667, 0.1667, 0.2262], ["C", 0.8333, 0.5, 0.2262], ["C", 0.0, 0.8333, 0.2262], ["C", 0.0, 0.3333, 0.2262], ["H", 0.1667, 0.6667, 0.2488], ["H", 0.3333, 0.0, 0.2488], ["H", 0.1667, 0.1667, 0.2488], ["H", 0.3333, 0.5, 0.2488], ["H", 0.5, 0.8333, 0.2488], ["H", 0.5, 0.3333, 0.2488], ["H", 0.6667, 0.6667, 0.2488], ["H", 0.8333, 0.0, 0.2488], ["H", 0.6667, 0.1667, 0.2488], ["H", 0.8333, 0.5, 0.2488], ["H", 0.0, 0.8333, 0.2488], ["H", 0.0, 0.3333, 0.2488], ["O", 0.2717, 0.1686, 0.7292], ["P", 0.3504, 0.5152, 0.9528], ["O", 0.3758, 0.5387, 0.9226], ["O", 0.6513, 0.6254, 0.6562], ["O", 0.5422, 0.9786, 0.8308], ["P", 0.1289, 0.7497, 0.8379], ["O", 0.6458, 0.0912, 0.7242], ["O", 0.982, 0.9915, 0.9653], ["P", 0.8491, 0.9275, 0.9451], ["O", 0.5862, 0.396, 0.7828], ["O", 0.8389, 0.8762, 0.8322], ["O", 0.0583, 0.3422, 0.6525], ["P", 0.4229, 0.8322, 0.6368], ["O", 0.3383, 0.6988, 0.6142], ["La", 0.3457, 0.8493, 0.9314], ["O", 0.8159, 0.6493, 0.8141], ["O", 0.7054, 0.4135, 0.6873], ["La", 0.7153, 0.5749, 0.9159], ["P", 0.6064, 0.2704, 0.8576], ["O", 0.9719, 0.5593, 0.7659], ["O", 0.5192, 0.8039, 0.6541], ["O", 0.1931, 0.1617, 0.6559], ["O", 0.9287, 0.2666, 0.7521], ["P", 0.1733, 0.1688, 0.6252], ["O", 0.1614, 0.319, 0.7319], ["O", 0.6992, 0.8936, 0.7084], ["P", 0.8503, 0.7436, 0.84], ["O", 0.1795, 0.8325, 0.9644], ["O", 0.3169, 0.8601, 0.6524], ["O", 0.3812, 0.3943, 0.6986], ["O", 0.9987, 0.4941, 0.9654], ["P", 0.6632, 0.6611, 0.626], ["O", 0.0401, 0.8261, 0.7702], ["P", 0.8312, 0.1862, 0.9337], ["O", 0.9764, 0.3307, 0.9264], ["O", 0.6851, 0.5537, 0.7416], ["P", 0.6762, 0.1212, 0.8179], ["O", 0.9316, 0.9067, 0.691], ["O", 0.2867, 0.9014, 0.8386], ["O", 0.7087, 0.8633, 0.9641], ["P", 0.4721, 0.2306, 0.9442], ["O", 0.4419, 0.8268, 0.725], ["La", 0.1062, 0.8548, 0.6635], ["O", 0.8441, 0.8308, 0.9226], ["P", 0.9958, 0.1874, 0.7391], ["O", 0.4989, 0.3595, 0.9273], ["O", 0.7197, 0.2316, 0.8439], ["O", 0.943, 0.4466, 0.7008], ["P", 0.2996, 0.8318, 0.7301], ["O", 0.5023, 0.9707, 0.9667], ["O", 0.3507, 0.994, 0.7385], ["O", 0.4706, 0.1158, 0.8637], ["O", 0.0328, 0.8178, 0.8429], ["O", 0.1283, 0.7082, 0.806], ["O", 0.4833, 0.5182, 0.968], ["La", 0.5079, 0.3421, 0.6576], ["O", 0.1851, 0.3081, 0.6116], ["O", 0.5031, 0.9701, 0.6149], ["P", 0.4289, 0.9554, 0.8551], ["O", 0.8009, 0.6644, 0.6127], ["O", 0.7045, 0.1599, 0.9176], ["O", 0.8253, 0.1837, 0.9665], ["O", 0.1291, 0.8313, 0.6141], ["O", 0.3116, 0.1693, 0.612], ["P", 0.3095, 0.3314, 0.7258], ["P", 0.5059, 0.2594, 0.801], ["O", 0.3978, 0.1176, 0.6896], ["O", 0.033, 0.036, 0.6131], ["O", 0.1231, 0.6426, 0.8575], ["O", 0.1522, 0.6002, 0.9223], ["O", 0.8725, 0.0651, 0.928], ["O", 0.6726, 0.8004, 0.6129], ["O", 0.3439, 0.1884, 0.9661], ["P", 0.8491, 0.987, 0.6892], ["O", 0.8019, 0.6411, 0.9644], ["La", 0.8234, 0.8557, 0.7826], ["O", 0.7889, 0.0987, 0.8067], ["La", 0.7843, 0.3649, 0.7384], ["O", 0.9972, 0.0713, 0.7564], ["O", 0.6094, 0.1871, 0.7963], ["P", 0.0769, 0.7103, 0.7742], ["O", 0.6117, 0.2845, 0.9648], ["O", 0.554, 0.3266, 0.8321], ["O", 0.0001, 0.4734, 0.6139], ["O", 0.9353, 0.1341, 0.7087], ["P", 0.9455, 0.3379, 0.6347], ["P", 0.6198, 0.9431, 0.7301], ["O", 0.5223, 0.5271, 0.612], ["O", 0.3435, 0.6486, 0.9671], ["P", 0.8607, 0.4649, 0.6768], ["O", 0.1939, 0.7812, 0.7069], ["O", 0.575, 0.6295, 0.7812], ["O", 0.66, 0.3694, 0.8809], ["O", 0.8565, 0.2029, 0.6146], ["O", 0.4264, 0.0988, 0.9265], ["O", 0.7893, 0.6752, 0.868], ["O", 0.3534, 0.1579, 0.7974], ["O", 0.4039, 0.4197, 0.7521], ["O", 0.8187, 0.0307, 0.6621], ["O", 0.4307, 0.8717, 0.8793], ["P", 0.0058, 0.4939, 0.9323], ["P", 0.4001, 0.1368, 0.7209], ["O", 0.5289, 0.2553, 0.7349], ["O", 0.8812, 0.5007, 0.9201], ["O", 0.2333, 0.7535, 0.759], ["O", 0.6507, 0.9095, 0.7591], ["O", 0.2108, 0.3772, 0.9651], ["P", 0.5694, 0.5151, 0.7628], ["O", 0.9347, 0.6111, 0.6631], ["O", 0.8248, 0.3446, 0.6526], ["O", 0.6253, 0.3275, 0.6153]]}, "definitions": "The barrier for holes is the channel's valence edge less the insulator's, and that for electrons is the insulator's conduction edge less the channel's. By our own rule, the glass's valence edge passes over one filled level for every 20 anions, which in oxides usually puts it 0.2 to 0.7 eV under the highest, and with nitrogen can put it further. Its conduction edge passes over up to as many empty levels that are spread over fewer than ten atoms.", "run_times": ["r²SCAN and HSE06 on the channel's crystal (8 atoms): 8 s on 16 vCPUs (Intel Xeon).", "melt, quench and vibrations of the glass with PET-MAD, 6 runs (99 atoms): 812 to 2,364 s each on 4 vCPUs (AMD EPYC, Intel Xeon).", "r²SCAN relaxation of the glass in the DFT code, 6 runs (99 atoms): 220 to 445 s each on 16 vCPUs (AMD EPYC).", "levels of the glass in the DFT code, once with HSE06 and twice with dielectric-dependent PBE0, 6 runs (99 atoms): 234 to 857 s each on 16 vCPUs (AMD EPYC, Intel Xeon).", "melt and quench of the insulator on the channel with PET-MAD, 10 runs (279 atoms): 744 to 5,520 s each on 16 vCPUs (AMD EPYC, Intel Xeon).", "r²SCAN relaxation of the stack in the DFT code, 10 runs (375 atoms): 284 to 669 s each on 16 vCPUs (AMD EPYC, Intel Xeon)."]}